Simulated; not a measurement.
{"formula": "RhPd4Ag", "space_group": "Fddd", "property": "plasma frequency and Fermi velocity", "method": {"name": "r²SCAN", "program": "The DFT code and BoltzTraP2 26.3.1", "known_error": "In our tests on 28 metals, its plasma frequencies missed the measured ones by 13% in the median and were mostly too high, most of all in the magnets Fe and FeSn, at 1.7 and 2.6 times the measured."}, "notes": ["BoltzTraP2 interpolated the bands from 10584 irreducible k-points. The sums over the Fermi surface are at 300 K, without spin–orbit coupling. The plasma frequency is Drude's, unscreened. All electrons are taken to have one mean free path λ, which isn't calculated. Correlations that make electrons heavier are left out.", "These are the figures of the magnetic order that is given, and can change much with that order.", "The remaining notes are on the crystal's structure and ground state.", "r²SCAN can give a metal moments that are too large, or that the real one lacks, and can choose the wrong order."], "caution": "The crystal's structure or ground state is in some doubt; see the notes after the results.", "structure": {"origin_choice": 2, "cell": {"a": 5.553, "b": 7.872, "c": 16.634}, "sites": [["Rh", "8a", 0.125, 0.125, 0.125], ["Pd", "16g", 0.125, 0.125, 0.29], ["Pd", "16g", 0.125, 0.125, 0.456], ["Ag", "8b", 0.125, 0.125, 0.625]], "relaxed_in": "r²SCAN", "starting_structure": "a calculated one from the Alexandria database"}, "values": {"plasma_frequency_eV": 4.11, "rms_fermi_velocity_1e5_m_per_s": 3.88, "resistivity_times_mean_free_path_1e-16_ohm_m2": 14.0, "lowest_plasma_frequency_eV": 3.52, "highest_plasma_frequency_eV": 4.86, "resistivity_times_mean_free_path_along_best_axis_1e-16_ohm_m2": 9.94, "resistivity_times_mean_free_path_along_worst_axis_1e-16_ohm_m2": 19.7, "spin_polarisation_of_current_percent": 25}, "ground_state": {"method": "r²SCAN", "program": "dft", "energy_above_hull_meV_per_atom": 75, "magnetic_order": "ferromagnetic"}, "notes_on_the_results": {"notes": ["The plasma frequency is 4.86 eV along a, 3.82 along c and 3.52 along b, with a root mean square of 4.11.", "The resistivity times λ is 9.94 × 10⁻¹⁶ Ω m² along a, 16.0 along c and 19.7 along b, with a harmonic mean of 14.0.", "The mean plasma frequency is 3.25 eV for the majority spin and 2.52 eV for the minority spin, which add in squares. In these sums the two spins have 0.14 and 0.51 states per eV and atom, with root-mean-square velocities of 6.62 and 2.68 × 10⁵ m/s. With one relaxation time, the current's spin polarisation is 25%, in favour of the majority spin.", "The remaining notes are on the crystal's structure and ground state.", "The ground state leaves out spin–orbit coupling, which is strong on Rh, and can change or remove the moments, and with them the order and any gap."]}, "run_times": {"this_property": ["r²SCAN single point with band energies, 60 runs (12 atoms, 495 k-points, spin-polarised): from 32 s (bands at 198 k-points) to 2.7 min (bands at 321 k-points) on 16 vCPUs (Intel Xeon), summing to 76 min.", "BoltzTraP2, band interpolation and Boltzmann transport, 4 runs (12 atoms): from 26 s (26 bands, 77 irreducible k-points) to 51 s (28 bands, 1,407 irreducible k-points) on 4 vCPUs (Intel Xeon), summing to 2.5 min.", "BoltzTraP2, band interpolation and Boltzmann transport, 2 runs (12 atoms, 28 bands): 87 s (3,982 irreducible k-points) and 6.3 min (10,584 irreducible k-points) on 32 vCPUs.", "Together these used 25 vCPU-hours."]}}